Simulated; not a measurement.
{"formula": "Rb2InWF6", "space_group": "Fm-3m", "property": "refractive index and optical absorption", "method": {"name": "r²SCAN+U by independent particles, moved to HSE06's gap, without excitons, local fields, phonons or spin–orbit coupling", "program": "dft", "known_error": "We have no test on magnets, and in our tests on 54 other crystals with direct gaps over 1.2 eV, it missed the refractive index measured below the gap by 3% on average."}, "notes": ["In a magnet one shift for all transitions is crude, and those within an ion's own shell, which colour many such crystals, are missing. Its magnetic order, with its orbitals, has less symmetry than the given structure, and so adds to any difference between polarisations. Domains, or warmth, would average that part out. If p, d or f levels of W form a band edge, spin–orbit coupling mixes them, which can brighten a weak or forbidden transition, though not one that parity forbids, and can shrink the spread between polarisations.", "Spin–orbit coupling, which is left out, may change the gap and this spectrum.", "The onsets share the error of HSE06's gap. In our one test on a magnet of a 4d or 5d metal HSE06's gap was about 2 eV wider than the measured one, and in 44 magnetic insulators of 3d metals it missed by 0.7 eV on average.", "The remaining notes are on the crystal's structure and ground state.", "The gap in r²SCAN+U may be too narrow, but a U on Mo or W can also open a gap in a crystal that is really a metal.", "The magnetic orders were compared without spin–orbit coupling, which is strong on W, and can change which is lowest.", "r²SCAN+U can choose the wrong magnetic order, or give one to a crystal that really has none."], "caution": "Some of these results are doubtful; see the notes after them.", "values": {"refractive_index_at_long_wavelengths": 1.72, "electronic_permittivity": 2.95, "refractive_index_at_589_nm": 1.8, "abbe_number": 11, "onset_of_direct_absorption_at_1_per_μm_eV": 3.2, "onset_above_band_gap_eV": 0.06, "onset_of_direct_absorption_at_10_per_μm_eV": 3.66, "direct_absorption_at_589_nm_per_μm": 0, "efficiency_of_an_ideal_solar_cell_0.5_μm_thick_by_direct_absorption_percent": 2.4}, "structure": {"cell": {"a": 9.249}, "sites": [["Rb", "8c", 0.25, 0.25, 0.25], ["In", "4a", 0, 0, 0], ["W", "4b", 0.5, 0.5, 0.5], ["F", "24e", 0.2759, 0, 0]], "relaxed_in": "r²SCAN+U (U = 3 eV on W)", "starting_structure": "a calculated one from the Alexandria database"}, "ground_state": {"method": "r²SCAN+U", "program": "dft", "energy_above_hull_meV_per_atom": 173, "magnetic_order": "antiferromagnetic", "kind_of_order_is_decided_in_this_method": false}, "notes_on_the_results": {"notes": ["Every transition is moved down by 0.39 eV, which makes the least direct gap 3.15 eV, as in HSE06. That is also its band gap, to within 0.02 eV.", "The transition across r²SCAN+U's least direct gap is forbidden or nearly so: its Kane energy 2|p|²/m is under 0.01 eV. The first transition at that point whose mean Kane energy is 1 eV or more lies 0.37 eV higher.", "Some polarisation reaches 1 per μm at 3.19 eV, and at 3.32 eV all of them do, a spread of 0.13 eV. In between, the strongest absorption falls back to 1.7 per μm, at 3.31 eV.", "Up to 10 eV, the mean ε₂, smoothed by 0.1 eV, has 5 peaks, of which the lowest in energy and the most prominent are 3.6 at 3.9 eV, 4.9 at 4.5 eV, 1.8 at 7.8 eV and 2.9 at 9.4 eV.", "Sunlight (AM1.5G) offers 1.2 mA/cm² above the band gap of 3.14 eV, of which a film 500 nm thick on a mirror, with no reflection at its front, absorbs 0.9. With only the radiative loss of a perfect absorber with that gap, a film's efficiency would be 2.4%.", "The order of its spins splits polarisations that the given structure makes alike, so the spread of the onsets is unsure, and the birefringence may owe something to that order.", "The remaining notes are on the crystal's structure and ground state.", "The lowest calculated mixture of competing phases rests on the fitted energy of W, with which that metal's compounds are usually off by 0.1 eV for each of its atoms, and seldom by over 0.3. Alloys and other metal-rich compounds of W are left out in r²SCAN+U, and one of them might lower the mixture.", "The magnetic order is undecided, since the lowest states are too close to rank with confidence.", "The gap depends on the order: in r²SCAN+U and on the same k-points, another state, with a net moment of 3.0 μB per formula unit, has a gap that is 0.11 eV narrower."]}, "run_times": {"this_property": ["HSE06 single point with band energies (20 atoms, 16 k-points, bands at 4 k-points, spin-polarised): 41 s on 16 vCPUs (Intel Xeon).", "PBEsol+U single point (20 atoms, 16 k-points, spin-polarised): 11 s on 4 vCPUs (Intel Xeon).", "HSE06 single point (20 atoms, 16 k-points, spin-polarised): 15 s on 16 vCPUs (AMD EPYC).", "r²SCAN+U single point with independent-particle optics (20 atoms, 108 k-points, 174 bands, k·p interpolation between the k-points, spin-polarised): 50 s on 16 vCPUs (Intel Xeon).", "r²SCAN+U single point with independent-particle optics (20 atoms, 108 k-points, 1 k-point for the optics, 51 empty bands, spin-polarised): 32 s on 16 vCPUs (Intel Xeon).", "Together these used 38 vCPU-minutes."]}}